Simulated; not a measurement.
{"formula": "BP2H5", "space_group": "P1", "property": "spin–orbit splittings at the band edges", "method": {"name": "r²SCAN with spin–orbit coupling", "program": "dft", "known_error": "In our tests on 11 semiconductors with no atom heavier than tellurium, r²SCAN's split-off energies were typically 5% under the measured ones (in Carrier and Wei, arXiv:cond-mat/0403409), while its gaps are usually too narrow, and its spin splittings have had only one test against measurement (Sakano et al., arXiv:1205.3005)."}, "notes": ["The bands, and so the gap, were made self-consistent with spin–orbit coupling, with no atom moved.", "Coordinates of k are in the reciprocal axes of the conventional cell.", "The remaining notes are on the crystal's structure and ground state.", "The gap in r²SCAN+rVV10 is typically 20 to 30% too narrow, by our tests."], "values": {"r²SCAN_gap_without_the_coupling_eV": 3.3, "r²SCAN_gap_with_the_coupling_eV": 3.3, "valence_top_at": "zone-boundary point k = (0.5, −0.5, 0)", "conduction_bottom_at": "near k = (0.1, 0.06, −0.11)", "valence_spin_splitting_meV": 0, "valence_spin_splitting_coefficient_α_eV_Å": "under 0.05", "conduction_spin_splitting_meV": 8}, "structure": {"cell": {"a": 4.375, "b": 4.948, "c": 5.091, "alpha": 111.56, "beta": 107, "gamma": 105.16}, "sites": [["B", "1a", 0, 0, 0], ["P", "1a", 0.1698, 0.7442, 0.7393], ["P", "1a", 0.6154, 0.053, 0.7226], ["H", "1a", -0.0858, 0.5373, 0.4282], ["H", "1a", 0.2471, 0.2569, 0.1746], ["H", "1a", 0.2712, 0.5286, 0.8243], ["H", "1a", 0.5475, 0.8229, 0.4206], ["H", "1a", 0.8987, 0.8735, 0.139]], "relaxed_in": "r²SCAN+rVV10", "starting_structure": "a calculated one from the Alexandria database"}, "ground_state": {"method": "r²SCAN+rVV10", "program": "dft", "energy_above_hull_meV_per_atom": 79, "magnetic_order": "none"}, "notes_on_the_results": {"notes": ["Without the coupling, neither edge is a threefold level that lies clear of the other bands, so no split-off energy is given.", "Spins at the valence edge: the band's two branches lie within 1 meV of each other. Near the zone-boundary point k = (0.5, −0.5, 0) they have no splitting that is linear in k, or one with a coefficient under 0.05 eV Å. The fit gives about 0.012, which is too small to be resolved here.", "Spins at the conduction edge: the band's two branches lie 8.2 meV apart. The edge lies 0.200 Å⁻¹ from Γ, where time reversal makes them meet, and 106 meV lower than the band there. That is more than the splitting, so the edge has been moved by something else, and no linear coefficient describes it."]}, "run_times": {"this_property": ["r²SCAN single point (8 atoms, 120 k-points): 6 s on 4 vCPUs (Intel Xeon).", "r²SCAN single point (8 atoms, 504 k-points): 12 s on 16 vCPUs (Intel Xeon).", "r²SCAN single point with band energies (8 atoms, 120 k-points, bands at 326 k-points): 9 s on 16 vCPUs (Intel Xeon).", "r²SCAN single point with band energies, 2 runs (8 atoms, 120 k-points): 6 s (bands at 15 k-points) and 7 s (bands at 52 k-points) on 4 vCPUs (Intel Xeon).", "r²SCAN+SOC single point with band energies (8 atoms, 120 k-points, with a search for the band edges over many further k-points): 12 s on 16 vCPUs (Intel Xeon).", "Together these used 10 vCPU-minutes."]}}